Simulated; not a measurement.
{"step": "Ir(cod)(Cp)* → Ir(cyclo[CCH2CH2CHCHCH2CH2CH])(Cp)* + H*", "covered_by": "O*, 14 in the cell, or 7.7 a nm²", "abbreviations": {"cod": "1,5-cyclooctadiene, C8H12", "Cp": "cyclopentadienyl, C5H5"}, "face": "Ir(211)", "about": "Part of a network of reactions for the thermal atomic layer deposition of Ir on itself. The slab was cut from the crystal at rev-vdW-DF2's lattice (a = 3.859 Å), and is 8.5 Å thick, with its lowest 50% of atoms held. It has (111) terraces three atoms wide, between (100) steps. In rev-vdW-DF2's tests of this slab with Cl, CO and an adatom, a finer k-mesh than the energies' moved an energy of adsorption by up to 0.008 eV (0.4%), a wider cell (where the site was the same) by 0.009 eV (0.5%), and more held layers by 0.02 eV (1.2%), where the percentages are of those energies' mean size.", "method": "Plane-wave PAW DFT in our DFT code. rev-vdW-DF2 made the structures and vibrations, from starts that learned potentials proposed, and r²SCAN+rVV10, optB88-vdW and RPBE are single points on those structures. optB88-vdW is close kin to rev-vdW-DF2, so their agreement shows little. RPBE has no dispersion, so it binds large fragments too weakly, to the slab and to each other. A star marks what is adsorbed. Energies are electronic, with no zero-point energy unless they say so. PET-MAD ran with D3 dispersion. The slab is Ir120, with its lowest 60 atoms held, in a cell of 1.82 nm² by 27.5 Å, with a dipole correction. Its k-mesh is 2×2 shifted for structures and 2×2 shifted for energies, which are extrapolated from a Gaussian smearing of 0.2 eV. Each energy had a search for lower electronic states. rev-vdW-DF2's also tested for a magnet, and the other methods have spin only where it found one. In a bond or a structure the slab's atoms are marked (s) and the layer's (l), and z is from the slab's highest atom under the layer alone. Atoms count as bonded within 1.22 times the sum of their covalent radii plus 0.1 Å, and hollows of different stacking aren't told apart. Wavenumbers are with the slab held still, so by the reduced mass the stretch of a bond to one of its atoms is too low, by up to about half where that atom is much the lighter. The layer is held still too, so the stretch of a heavy atom's bond to one of its light atoms can be several times too low. The layer's copies are spectators, and whatever the equation names is added to them. Every structure has that same count, which stay whole on the slab but are arranged anew, and its energy is taken against the layer alone, as its own search arranged it, which needn't be the lowest way. What is added can squeeze the spectators into the rest of a small cell, which can cost more than on a wide face at this coverage. Only a metal atom that is added, bare or in a complex, may bond to spectators, and not if one of its ligands is their like. Any other bond to one counts as another species, and so as another step. Whether such a layer would form, or last at a process's temperature, isn't tested here. Each reactant and product is at its lowest found, in a cell of its own with the whole layer. But Ir(cod)(Cp)* was sought by landing the free molecule, so a lower form may lie behind a barrier. A path may pass through such a form, and the values still count from the given one.", "the_layer_alone_in_rev-vdW-DF2": {"copies_by_their_bonds": {"O to 2 Ir": 10, "O to 3 Ir": 4}}, "search": "The learned potential PET-MAD began 18 scans and 40 guesses with the bonds half made, tried tops in 64 further arrangements of the spectators, and refined the lowest. A further search put DFT's top on the clean face among the spectators. DFT tried only the lowest few paths, and a lower one may exist. Moves between sites, of the spectators too, are taken to be faster than the step.", "known_errors": ["Against 15 barriers of small molecules on Ru, Rh, Ir and NiAl, derived from measurements (three are those of functionals that match molecular beams, one of them RPBE), the mean absolute error was 0.41 eV (46% of the mean size) in rev-vdW-DF2, 0.50 (55%) in r²SCAN+rVV10, 0.35 (39%) in optB88-vdW and 0.16 (18%) in RPBE. On average rev-vdW-DF2 put the 7 from the gas 0.56 eV (77%) too low, the 5 splittings on the surface 0.29 eV (31%) too low and the 3 recombinations 0.28 eV (22%) too high. In rev-vdW-DF2, 29 differences between them of over 0.2 eV (0.87 on average) were 58% off, and 86% had the right sign. So rev-vdW-DF2 missed our pass mark (0.2 eV and 25%, with differences under 50% off and 85% right in sign). RPBE met it. Trends between faces are barely tested. No measured case had a halogen, a precursor or a large ligand, or was on Mo or a silicide.", "In all 26 whole reactions that were checked against tabulated enthalpies (of metal halides, carbonyls and RuO₄), all four methods put the way from the gaseous precursor to the film too far uphill, by a mean 1.6 to 1.9 eV a molecule (47% to 57% of the mean size). Their spread doesn't show this error, and how it's shared among the steps is unknown.", "That check is of clean faces. Among spectators only two values were checked, water's binding among O on Ru and CO's barrier to burning among O on Rh (with 0.44 of a layer, against the measured 0.5), and the mean absolute error was 0.18 eV (20% of the mean size) in rev-vdW-DF2, 0.33 (37%) in r²SCAN+rVV10, 0.18 (21%) in optB88-vdW and 0.27 (30%) in RPBE. These are too few for a pass.", "A lower arrangement may exist. A fragment that is no step's reactant has seldom had such a start.", "Of 161 random states and tops on covered faces, a search twice as long from another seed found one lower by over 0.1 eV for 29 (18%), by 1.12 eV at most, and only a higher one for 25. It found one for 1 of the 2 that had none.", "In 14 random cases with no spin in the narrower cells, VASP's r²SCAN+rVV10 gave the saddles' heights over their two ends within 0.008 eV of this program's on average (1.0% of their mean size), and 0.04 eV at worst."], "outcome": "The top is a saddle that was converged on DFT's forces, with a negative curvature along its mode. DFT relaxations from its two sides gave the structures before and after it. Those could stop at 0.05 eV/Å, so either may be a shelf and no true minimum. It's the highest point of a path of several stages, not all of which DFT followed.", "top_above_the_reactants_eV": {"covered": {"rev-vdW-DF2": 1.45, "r²SCAN+rVV10": 1.33, "optB88-vdW": 1.5, "RPBE": 2.03, "range": "0.70 eV, 44% of their mean size (0.17 eV without RPBE)"}, "clean": {"rev-vdW-DF2": 0.23, "r²SCAN+rVV10": 0.24, "optB88-vdW": 0.28, "RPBE": -0.07}}, "top_above_the_free_molecule_eV": {"covered": {"rev-vdW-DF2": -0.52, "r²SCAN+rVV10": -1.02, "optB88-vdW": -0.7, "RPBE": 1.91, "range": "2.93 eV, 282% of their mean size (0.50 eV without RPBE)", "signs": "differ, but only by RPBE's"}, "clean": {"rev-vdW-DF2": -4.01, "r²SCAN+rVV10": -4.7, "optB88-vdW": -3.77, "RPBE": -0.93}}, "rates": {"about": "By transition-state theory, at kT/h over the highest in free energy of the top and the two sides, with no tunnelling, diffusion or count of equivalent paths. Where two fragments meet, a constant is per site, and is to be multiplied by both coverages. The adsorbate's atoms vibrate harmonically on a rigid slab, with imaginary modes and those under 50 cm⁻¹ raised to that, which understates the entropy of what is loosely bound. They leave out the layer's own vibrations and the entropy of its arrangements. The products apart have no energy here, so no rise to them is counted.", "°C": [200, 300, 400], "forward": {"rev-vdW-DF2_zero_point_change_to_the_top_eV": -0.1, "rev-vdW-DF2_prefactor_over_the_top_at_300_°C_per_s": "2.7e+12", "log10_rate_constant_per_s": {"rev-vdW-DF2": [-2.0, 0.6, 2.4], "r²SCAN+rVV10": [-0.7, 1.6, 3.3], "optB88-vdW": [-2.5, 0.2, 2.0], "RPBE": [-8.2, -4.6, -2.0], "range": [7.5, 6.2, 5.3], "range_without_RPBE": [1.8, 1.4, 1.3]}}, "from_the_gas": {"about": "Of an ideal gas that is trapped at every collision, and then either leaves or takes this step, on 15 sites a nm². It assumes a free way to where the path begins, which may be a ready hole in the layer, so the real chance may be orders of magnitude lower.", "collisions_per_site_and_s_at_10_Pa": [4200.0, 3800.0, 3500.0], "log10_chance_per_collision_if_the_way_in_is_free": {"rev-vdW-DF2": [-0.3, -1.0, -1.5], "r²SCAN+rVV10": [0.0, 0.0, 0.0], "optB88-vdW": [0.0, -0.1, -0.4], "RPBE": [-25.9, -22.3, -19.7], "range": [25.9, 22.3, 19.7], "range_without_RPBE": [0.3, 1.0, 1.5]}}}, "in_rev-vdW-DF2": {"apart": {"Ir(cod)(Cp)*": "C to 1 Ir"}, "along_the_path": {"before": {"eV_against_the_top_on_the_structures_mesh": -0.05, "parting_C12–H13_Å": 1.24, "bonded": "C to 1 Ir"}, "top": {"eV_against_the_top_on_the_structures_mesh": 0.0, "parting_C12–H13_Å": 1.51, "bonded": "C to 1 Ir"}, "after": {"eV_against_the_top_on_the_structures_mesh": -0.21, "parting_C12–H13_Å": 2.37, "bonded": "C to 1 Ir"}}, "at_the_top": {"bonds_to_the_slab_Å": {"C12–Ir(s)": [2.15]}, "own_bonds_Å": {"Ir1–C2": 2.16, "Ir1–C4": 2.17, "C2–C4": 1.43, "C4–C6": 1.52, "C6–C9": 1.53, "Ir1–C12": 2.44, "C9–C12": 1.52, "Ir1–H13": 1.67, "Ir1–C14": 2.17, "C12–C14": 1.46, "C14–C16": 1.53, "C2–C19": 1.51, "C16–C19": 1.53, "Ir1–C22": 2.26, "Ir1–C24": 2.29, "C22–C24": 1.44, "Ir1–C26": 2.33, "C24–C26": 1.43, "Ir1–C28": 2.25, "C26–C28": 1.42, "Ir1–C30": 2.2, "C22–C30": 1.42, "C28–C30": 1.45}, "bader_charge_e": 0.68, "bader_charges_e": {"Ir1": 0.57, "C2": -0.07, "C4": -0.08, "C6": 0.05, "C9": 0.04, "C12": -0.16, "C14": -0.1, "C16": 0.05, "C19": 0.06, "C22": -0.07, "C24": -0.1, "C26": -0.05, "C28": -0.1, "C30": -0.1}, "work_function_eV": {"the_layer_alone": 6.82, "with_it": 4.88}, "wavenumbers_cm-1": "492i 33 36 52 70 82 124 125 136 167 175 210 255 278 284 316 329 354 378 392 460 485 530 568 570 595 685 689 770 792 799 808 814 821 830 836 857 870 892 907 910 913 928 973 976 983 1005 1013 1018 1043 1045 1055 1087 1104 1146 1165 1175 1204 1229 1233 1240 1284 1296 1303 1319 1331 1337 1344 1355 1376 1393 1419 1420 1436 1440 1465 1863 2910 2953 2959 2960 2975 2985 2995 3017 3019 3033 3038 3126 3133 3148 3163 3171", "to_the_nearest_spectators_Å": ["H10–O(l) 2.19", "H27–O(l) 2.27", "H11–O(l) 2.40"], "structure_Å": "Ir1 0.00 0.00 3.41; C2 -1.52 -0.58 4.83; H3 -1.09 -0.54 5.83; C4 -1.88 0.67 4.25; H5 -1.69 1.56 4.85; C6 -3.05 0.79 3.29; H7 -3.54 1.77 3.43; H8 -3.82 0.04 3.54; C9 -2.66 0.69 1.82; H10 -3.50 0.30 1.23; H11 -2.47 1.70 1.43; C12 -1.46 -0.18 1.47; H13 -0.50 0.84 2.06; C14 -1.17 -1.39 2.22; H15 -0.46 -2.08 1.75; C16 -2.30 -2.11 2.97; H17 -2.26 -3.18 2.71; H18 -3.27 -1.75 2.62; C19 -2.15 -1.92 4.48; H20 -1.50 -2.71 4.90; H21 -3.12 -2.01 5.00; C22 1.76 1.36 3.81; H23 1.74 2.41 3.53; C24 2.24 0.27 2.99; H25 2.70 0.39 2.01; C26 2.10 -0.95 3.71; H27 2.38 -1.93 3.34; C28 1.50 -0.65 4.96; H29 1.25 -1.37 5.74; C30 1.28 0.79 5.02; H31 0.85 1.33 5.86; Ir(s) -1.04 -0.12 -0.64; O(l) -5.27 -0.98 1.39; O(l) 2.10 -2.17 1.10; O(l) -2.98 3.71 0.23"}}, "notes": ["Ir(cod)(Cp)* is bound differently on the clean face (Ir to 5 Ir; C to 1 Ir (×5)), so the two faces' values are of unlike states.", "The two faces' tops are bound in unlike ways, so their difference includes a change of path.", "Where a top lies below the reactants or the products, the barrier is only the rise to the higher of those."], "doubts": ["The barrier to getting through the layer from the gas has no estimate here, and may be what limits this step.", "Some of these results are doubtful; see the notes after them."], "notes_on_the_results": {"doubts": ["Ir(cod)(Cp)* on the clean face has a ring that lies on the slab, and holds its Ir by only one carbon, so it's well on the way to splitting.", "Past the top the piece that leaves is bonded to the complex's own metal atom, and not yet to the slab. DFT didn't follow the rest of the way, so the barrier may be too low."]}, "run_times": ["a search for a fragment's layers with the learned potential PET-MAD (158 atoms): 4,424 s on 16 vCPUs (AMD EPYC).", "anneals by molecular dynamics, and relaxations with a learned potential, and not DFT (134 atoms): 85 s on one shared H100.", "relaxations with a learned potential, and not DFT (134 atoms): 1 s on one shared H100.", "rev-vdW-DF2 relaxation of a slab in our DFT code, 4 runs (134 atoms): 183 to 268 s each on 16 vCPUs (AMD EPYC, Intel Xeon).", "rev-vdW-DF2 single point on a slab in our DFT code, with a search for lower electronic states, 4 runs (134 to 165 atoms): 111 to 1,084 s each on 16 vCPUs (AMD EPYC, Intel Xeon).", "a search for a fragment's poses with the learned potential PET-MAD (151 atoms): 768 s on 16 vCPUs (AMD EPYC).", "a search for a step's saddles with the learned potential PET-MAD, 3 runs (151 to 165 atoms): 1,014 to 3,717 s each on 16 vCPUs (AMD EPYC, Intel Xeon).", "a search for a fragment's poses among spectators with the learned potential PET-MAD (165 atoms): 1,190 s on 16 vCPUs (Intel Xeon).", "rev-vdW-DF2 search for a saddle and its ends in our DFT code, with the learned potential PET-MAD choosing the steps (165 atoms): 16,478 s on 16 vCPUs (Intel Xeon).", "r²SCAN+rVV10 single point on a slab in our DFT code, with a search for lower electronic states, 2 runs (134 to 165 atoms): 823 to 954 s each on 16 vCPUs (Intel Xeon).", "optB88-vdW single point on a slab in our DFT code, with a search for lower electronic states, 2 runs (134 to 165 atoms): 259 to 332 s each on 16 vCPUs (Intel Xeon).", "RPBE single point on a slab in our DFT code, with a search for lower electronic states, 2 runs (134 to 165 atoms): 126 to 224 s each on 16 vCPUs (Intel Xeon).", "rev-vdW-DF2 force constants of an adsorbate by finite differences in our DFT code, 6 runs (165 atoms): 2,058 to 6,412 s each on 16 vCPUs (Intel Xeon)."]}